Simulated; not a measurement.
{"formula": "Er6Cu16Al7", "space_group": "Fm-3m", "property": "Raman spectrum", "method": {"name": "harmonic modes at Γ, from force constants by perturbation theory in r²SCAN", "program": "Our DFT code, with our own scripts for the modes and their symmetries", "known_error": "In our tests on 8 metals, half of 23 measured Raman lines were met within 2.1%, but three were 13 to 15% off."}, "notes": ["The lines' areas aren't calculated.", "The k-points can move a metal's low modes far: in our tests a denser mesh raised one by half in one metal, and made a large imaginary one real in another.", "Our tests of these vibrations against measurement had no crystal with a partly filled 4f shell in the core.", "The remaining notes are on the crystal's structure and ground state.", "Er is calculated as trivalent, with its 4f electrons held in the core, so their moment and levels are left out. Its PAW file is pslibrary's, regenerated with an added f projector that was set by agreement with VASP."], "caution": "Some of these results are doubtful; see the notes after them.", "structure": {"cell": {"a": 12.169}, "sites": [["Er", "24e", 0.2873, 0, 0], ["Cu", "32f", 0.122, 0.122, 0.122], ["Cu", "32f", 0.3267, 0.3267, 0.3267], ["Al", "4a", 0, 0, 0], ["Al", "24d", 0, 0.25, 0.25]], "relaxed_in": "r²SCAN", "starting_structure": "a calculated one from the Materials Project"}, "values": {"lines_allowed_by_symmetry": 11, "strongest_line_cm-1": null, "strongest_line_percent_of_area": null, "strongest_line_efficiency_1e-9_per_cm_per_sr": null, "total_efficiency_1e-9_per_cm_per_sr": null, "lines": [{"frequency_cm-1": 62, "symmetry": "Eg", "kinetic_energy_and_motion": "Er 80%, Cu 20%"}, {"frequency_cm-1": 78, "symmetry": "A1g", "kinetic_energy_and_motion": "Er 93%"}, {"frequency_cm-1": 106, "symmetry": "T2g", "kinetic_energy_and_motion": "Er 55%, Cu 45%"}, {"frequency_cm-1": 130, "symmetry": "T2g", "kinetic_energy_and_motion": "Cu 79%, Er 21%"}, {"frequency_cm-1": 132, "symmetry": "T2g", "kinetic_energy_and_motion": "Cu 93%"}, {"frequency_cm-1": 138, "symmetry": "Eg", "kinetic_energy_and_motion": "Cu 80%, Er 20%"}, {"frequency_cm-1": 144, "symmetry": "A1g", "kinetic_energy_and_motion": "Cu 93%"}, {"frequency_cm-1": 147, "symmetry": "T2g", "kinetic_energy_and_motion": "Cu 84%, Er 16%"}, {"frequency_cm-1": 180, "symmetry": "A1g", "kinetic_energy_and_motion": "Cu 100%"}, {"frequency_cm-1": 189, "symmetry": "Eg", "kinetic_energy_and_motion": "Cu 100%"}, {"frequency_cm-1": 193, "symmetry": "T2g", "kinetic_energy_and_motion": "Cu 100%"}], "optical_modes_by_where_symmetry_allows_them": {"Raman": "3A1g + 3Eg + 5T2g", "infrared": "9T1u", "neither Raman nor infrared": "3A2u + 3Eu + 3T1g + 5T2u"}}, "ground_state": {"method": "r²SCAN", "program": "our DFT code", "energy_above_hull_meV_per_atom": 0, "magnetic_order_without_4f_moments": "none"}, "notes_on_the_results": {"notes": ["In r²SCAN the crystal has no gap, so any laser would be in resonance.", "A separate calculation of its harmonic spectrum, by frozen waves, found no imaginary mode at its own wavevectors."]}, "run_times": {"this_property": ["Our DFT code, r²SCAN DFPT Γ-point phonons with their ground state (29 atoms, 6×6×6 k-mesh): 2.2 h on 16 vCPUs (Intel Xeon)."]}}